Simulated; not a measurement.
{"material": "amorphous Hf₀.₇Y₀.₃O₁.₃₅N₀.₃₄ on GaN", "family": "amorphous insulators on GaN and silicon carbide", "design": {"channel": "GaN", "host": "Hf", "guest": "Y", "share": 0.3, "nitrogen": 0.2}, "what": "one periodic stack of amorphous Hf₀.₇Y₀.₃O₁.₃₅N₀.₃₄ and GaN(0001), with two interfaces", "formula": "Ga120Hf28Y12H18N136O59", "method": "Quenched from the melt with the learned potential PET-MAD, and partly relaxed in r²SCAN with the channel's inner planes held. The barriers use this stack's line-up, HSE06 edges for the channel, and dielectric-dependent PBE0 edges for the vibrating glass. The channel is two mirrored halves, whose backs are capped with hydrogen and face each other across a gap.", "check_against_measurements": {"summary": "Barriers for holes were compared with 18 photoemission values from three groups, mostly of simple oxides on GaN. A change of insulator within one group's values was 0.63 eV off, against 1.03 eV for predicting no change, but among the metal oxides alone it was hardly better than predicting no change. Barriers for electrons failed the same check (1.6 eV off, no better than no change), and oxynitrides, the interface's own dipole and the other properties are unchecked.", "properties": {"barrier for holes": {"bar": "missed, with an error in a change of 0.63 eV, where 0.5 was allowed and predicting no change gives 1.03", "least_change_taken_as_resolved": "0.65 eV"}}, "failed": {"barrier for electrons": "an error in a change of 1.63 eV, against a bar of 0.50 and 1.60 for predicting no change"}}, "known_limit": "Against 12 measured cases on GaN and SiC, ten of this method's conduction edges were within about 0.8 eV, as often high as low. MgO's was about 3 eV too low, and that of an oxide of Al and Ti 1.5 eV too high. So a change in the barrier for electrons between insulators was no better than predicting none.", "caveats": ["By our own rule, a cell is partly crystallised if its cations' strongest Bragg peak is over half a perfect crystal's. Glassy ones have 0.15 to 0.4 of it, and some lie between.", "The hybrid's gaps of these glasses can miss those of real films by about 2 eV either way. Silica's is 9.9 eV against a measured 8.9 (Afanas'ev and Stesmans, 2000), and MgO's barriers on GaN are 2.3 eV for holes and 0.1 for electrons, against a measured 1.2 and 2.8 (Supardan and colleagues, 2019)."], "against_photoemission": "This very pair wasn't compared. In the check's HfO₂ on GaN, the barrier for holes is 0.31 eV above the median of 2 series of measurements (whose values span 1.3 eV). Nitrogen moves the valence edge, and this design may miss by another amount.", "quench_ps": 13.8, "partly_crystallised": false, "strongest_bragg_peak_of_the_cations": 0.304, "barriers_ev": {"electrons": 1.442, "holes": 0.05}, "r2scan_gap_at_one_k_point_ev": 1.859, "largest_force_left_ev_angstrom": 0.063, "structure_from_learned_potential": {"lattice_angstrom": [[9.567, 5.524, 0.0], [-9.567, 5.524, 0.0], [0.0, 0.0, 45.376]], "sites_fractional": [["Ga", 0.0012, 0.4987, 0.6161], ["Ga", 0.1707, 0.833, 0.6188], ["Ga", 0.9999, 0.9958, 0.6184], ["Ga", 0.1666, 0.3317, 0.6182], ["Ga", 0.3348, 0.6645, 0.6187], ["Ga", 0.3383, 0.1691, 0.6192], ["Ga", 0.5039, 0.4992, 0.6151], ["Ga", 0.6683, 0.8296, 0.6194], ["Ga", 0.5069, 0.0056, 0.6178], ["Ga", 0.672, 0.3348, 0.6151], ["Ga", 0.836, 0.6661, 0.6159], ["Ga", 0.8358, 0.1615, 0.6207], ["N", 0.1696, 0.6661, 0.6038], ["N", 0.3365, 0.001, 0.6046], ["N", 0.1683, 0.1651, 0.6053], ["N", 0.3342, 0.4982, 0.6038], ["N", 0.5032, 0.8342, 0.6052], ["N", 0.5014, 0.3318, 0.603], ["N", 0.6699, 0.6669, 0.6032], ["N", 0.834, 0.9971, 0.6046], ["N", 0.6742, 0.1661, 0.604], ["N", 0.8374, 0.5016, 0.6023], ["N", 0.0045, 0.8325, 0.6039], ["N", 0.9988, 0.3292, 0.6048], ["Ga", 0.1674, 0.6671, 0.561], ["Ga", 0.3337, 0.0003, 0.5614], ["Ga", 0.167, 0.1664, 0.5616], ["Ga", 0.3329, 0.4999, 0.5609], ["Ga", 0.5007, 0.8334, 0.5616], ["Ga", 0.4994, 0.3324, 0.5604], ["Ga", 0.6673, 0.6675, 0.5604], ["Ga", 0.8333, 0.9999, 0.5616], ["Ga", 0.668, 0.1658, 0.561], ["Ga", 0.834, 0.5004, 0.56], ["Ga", 0.0011, 0.8337, 0.5609], ["Ga", 0.9992, 0.3318, 0.5613], ["N", 0.0, 0.5, 0.547], ["N", 0.1667, 0.8333, 0.547], ["N", 0.0, 0.0, 0.547], ["N", 0.1667, 0.3333, 0.547], ["N", 0.3333, 0.6667, 0.547], ["N", 0.3333, 0.1667, 0.547], ["N", 0.5, 0.5, 0.547], ["N", 0.6667, 0.8333, 0.547], ["N", 0.5, 0.0, 0.547], ["N", 0.6667, 0.3333, 0.547], ["N", 0.8333, 0.6667, 0.547], ["N", 0.8333, 0.1667, 0.547], ["Ga", 0.0, 0.5, 0.5039], ["Ga", 0.1667, 0.8333, 0.5039], ["Ga", 0.0, 0.0, 0.5039], ["Ga", 0.1667, 0.3333, 0.5039], ["Ga", 0.3333, 0.6667, 0.5039], ["Ga", 0.3333, 0.1667, 0.5039], ["Ga", 0.5, 0.5, 0.5039], ["Ga", 0.6667, 0.8333, 0.5039], ["Ga", 0.5, 0.0, 0.5039], ["Ga", 0.6667, 0.3333, 0.5039], ["Ga", 0.8333, 0.6667, 0.5039], ["Ga", 0.8333, 0.1667, 0.5039], ["N", 0.1667, 0.6667, 0.4898], ["N", 0.3333, 1.0, 0.4898], ["N", 0.1667, 0.1667, 0.4898], ["N", 0.3333, 0.5, 0.4898], ["N", 0.5, 0.8333, 0.4898], ["N", 0.5, 0.3333, 0.4898], ["N", 0.6667, 0.6667, 0.4898], ["N", 0.8333, 1.0, 0.4898], ["N", 0.6667, 0.1667, 0.4898], ["N", 0.8333, 0.5, 0.4898], ["N", 0.0, 0.8333, 0.4898], ["N", 1.0, 0.3333, 0.4898], ["Ga", 0.1667, 0.6667, 0.4466], ["Ga", 0.3333, 1.0, 0.4466], ["Ga", 0.1667, 0.1667, 0.4466], ["Ga", 0.3333, 0.5, 0.4466], ["Ga", 0.5, 0.8333, 0.4466], ["Ga", 0.5, 0.3333, 0.4466], ["Ga", 0.6667, 0.6667, 0.4466], ["Ga", 0.8333, 1.0, 0.4466], ["Ga", 0.6667, 0.1667, 0.4466], ["Ga", 0.8333, 0.5, 0.4466], ["Ga", 0.0, 0.8333, 0.4466], ["Ga", 1.0, 0.3333, 0.4466], ["N", 0.0, 0.5, 0.4325], ["N", 0.1667, 0.8333, 0.4325], ["N", 0.0, 0.0, 0.4325], ["N", 0.1667, 0.3333, 0.4325], ["N", 0.3333, 0.6667, 0.4325], ["N", 0.3333, 0.1667, 0.4325], ["N", 0.5, 0.5, 0.4325], ["N", 0.6667, 0.8333, 0.4325], ["N", 0.5, 0.0, 0.4325], ["N", 0.6667, 0.3333, 0.4325], ["N", 0.8333, 0.6667, 0.4325], ["N", 0.8333, 0.1667, 0.4325], ["Ga", 0.0, 0.5, 0.3894], ["Ga", 0.1667, 0.8333, 0.3894], ["Ga", 0.0, 0.0, 0.3894], ["Ga", 0.1667, 0.3333, 0.3894], ["Ga", 0.3333, 0.6667, 0.3894], ["Ga", 0.3333, 0.1667, 0.3894], ["Ga", 0.5, 0.5, 0.3894], ["Ga", 0.6667, 0.8333, 0.3894], ["Ga", 0.5, 0.0, 0.3894], ["Ga", 0.6667, 0.3333, 0.3894], ["Ga", 0.8333, 0.6667, 0.3894], ["Ga", 0.8333, 0.1667, 0.3894], ["N", 0.1667, 0.6667, 0.3753], ["N", 0.3333, 1.0, 0.3753], ["N", 0.1667, 0.1667, 0.3753], ["N", 0.3333, 0.5, 0.3753], ["N", 0.5, 0.8333, 0.3753], ["N", 0.5, 0.3333, 0.3753], ["N", 0.6667, 0.6667, 0.3753], ["N", 0.8333, 1.0, 0.3753], ["N", 0.6667, 0.1667, 0.3753], ["N", 0.8333, 0.5, 0.3753], ["N", 0.0, 0.8333, 0.3753], ["N", 1.0, 0.3333, 0.3753], ["H", 0.3333, 1.0, 0.3528], ["H", 0.1667, 0.1667, 0.3528], ["H", 0.3333, 0.5, 0.3528], ["H", 0.5, 0.8333, 0.3528], ["H", 0.6667, 0.6667, 0.3528], ["H", 0.6667, 0.1667, 0.3528], ["H", 0.8333, 0.5, 0.3528], ["H", 0.0, 0.8333, 0.3528], ["H", 1.0, 0.3333, 0.3528], ["Ga", 0.9999, 0.5015, 0.0013], ["Ga", 0.1685, 0.8353, 0.9986], ["Ga", 0.0009, 0.0003, 0.0009], ["Ga", 0.1657, 0.3317, 0.9972], ["Ga", 0.3344, 0.6672, 0.009], ["Ga", 0.3324, 0.1681, 0.0002], ["Ga", 0.4996, 0.4988, 0.9979], ["Ga", 0.6609, 0.8405, 0.9989], ["Ga", 0.5007, 0.0082, 0.9992], ["Ga", 0.6738, 0.3392, 0.9988], ["Ga", 0.8297, 0.67, 0.0012], ["Ga", 0.836, 0.1694, 0.9995], ["N", 0.1672, 0.6689, 0.0146], ["N", 0.3325, 0.0013, 0.014], ["N", 0.1673, 0.1689, 0.0145], ["N", 0.3335, 0.4983, 0.0134], ["N", 0.4961, 0.8397, 0.0155], ["N", 0.5026, 0.3355, 0.0128], ["N", 0.661, 0.6695, 0.013], ["N", 0.833, 0.0003, 0.014], ["N", 0.6686, 0.1699, 0.0138], ["N", 0.8343, 0.5051, 0.0147], ["N", 0.0011, 0.8332, 0.0141], ["N", 0.0032, 0.3362, 0.014], ["Ga", 0.1647, 0.6672, 0.0583], ["Ga", 0.3334, 0.0, 0.057], ["Ga", 0.1669, 0.167, 0.0571], ["Ga", 0.3332, 0.4968, 0.0577], ["Ga", 0.5019, 0.8365, 0.0585], ["Ga", 0.5008, 0.3335, 0.0565], ["Ga", 0.6655, 0.667, 0.0567], ["Ga", 0.8335, 0.0002, 0.057], ["Ga", 0.6672, 0.1673, 0.0569], ["Ga", 0.8327, 0.5002, 0.0575], ["Ga", 0.0004, 0.8336, 0.0572], ["Ga", 0.0007, 0.3332, 0.0569], ["N", 0.0, 0.5, 0.0713], ["N", 0.1667, 0.8333, 0.0713], ["N", 0.0, 0.0, 0.0713], ["N", 0.1667, 0.3333, 0.0713], ["N", 0.3333, 0.6667, 0.0713], ["N", 0.3333, 0.1667, 0.0713], ["N", 0.5, 0.5, 0.0713], ["N", 0.6667, 0.8333, 0.0713], ["N", 0.5, 0.0, 0.0713], ["N", 0.6667, 0.3333, 0.0713], ["N", 0.8333, 0.6667, 0.0713], ["N", 0.8333, 0.1667, 0.0713], ["Ga", 0.0, 0.5, 0.1145], ["Ga", 0.1667, 0.8333, 0.1145], ["Ga", 0.0, 0.0, 0.1145], ["Ga", 0.1667, 0.3333, 0.1145], ["Ga", 0.3333, 0.6667, 0.1145], ["Ga", 0.3333, 0.1667, 0.1145], ["Ga", 0.5, 0.5, 0.1145], ["Ga", 0.6667, 0.8333, 0.1145], ["Ga", 0.5, 0.0, 0.1145], ["Ga", 0.6667, 0.3333, 0.1145], ["Ga", 0.8333, 0.6667, 0.1145], ["Ga", 0.8333, 0.1667, 0.1145], ["N", 0.1667, 0.6667, 0.1286], ["N", 0.3333, 1.0, 0.1286], ["N", 0.1667, 0.1667, 0.1286], ["N", 0.3333, 0.5, 0.1286], ["N", 0.5, 0.8333, 0.1286], ["N", 0.5, 0.3333, 0.1286], ["N", 0.6667, 0.6667, 0.1286], ["N", 0.8333, 1.0, 0.1286], ["N", 0.6667, 0.1667, 0.1286], ["N", 0.8333, 0.5, 0.1286], ["N", 0.0, 0.8333, 0.1286], ["N", 1.0, 0.3333, 0.1286], ["Ga", 0.1667, 0.6667, 0.1717], ["Ga", 0.3333, 1.0, 0.1717], ["Ga", 0.1667, 0.1667, 0.1717], ["Ga", 0.3333, 0.5, 0.1717], ["Ga", 0.5, 0.8333, 0.1717], ["Ga", 0.5, 0.3333, 0.1717], ["Ga", 0.6667, 0.6667, 0.1717], ["Ga", 0.8333, 1.0, 0.1717], ["Ga", 0.6667, 0.1667, 0.1717], ["Ga", 0.8333, 0.5, 0.1717], ["Ga", 0.0, 0.8333, 0.1717], ["Ga", 1.0, 0.3333, 0.1717], ["N", 0.0, 0.5, 0.1858], ["N", 0.1667, 0.8333, 0.1858], ["N", 0.0, 0.0, 0.1858], ["N", 0.1667, 0.3333, 0.1858], ["N", 0.3333, 0.6667, 0.1858], ["N", 0.3333, 0.1667, 0.1858], ["N", 0.5, 0.5, 0.1858], ["N", 0.6667, 0.8333, 0.1858], ["N", 0.5, 0.0, 0.1858], ["N", 0.6667, 0.3333, 0.1858], ["N", 0.8333, 0.6667, 0.1858], ["N", 0.8333, 0.1667, 0.1858], ["Ga", 0.0, 0.5, 0.2289], ["Ga", 0.1667, 0.8333, 0.2289], ["Ga", 0.0, 0.0, 0.2289], ["Ga", 0.1667, 0.3333, 0.2289], ["Ga", 0.3333, 0.6667, 0.2289], ["Ga", 0.3333, 0.1667, 0.2289], ["Ga", 0.5, 0.5, 0.2289], ["Ga", 0.6667, 0.8333, 0.2289], ["Ga", 0.5, 0.0, 0.2289], ["Ga", 0.6667, 0.3333, 0.2289], ["Ga", 0.8333, 0.6667, 0.2289], ["Ga", 0.8333, 0.1667, 0.2289], ["N", 0.1667, 0.6667, 0.2431], ["N", 0.3333, 1.0, 0.2431], ["N", 0.1667, 0.1667, 0.2431], ["N", 0.3333, 0.5, 0.2431], ["N", 0.5, 0.8333, 0.2431], ["N", 0.5, 0.3333, 0.2431], ["N", 0.6667, 0.6667, 0.2431], ["N", 0.8333, 1.0, 0.2431], ["N", 0.6667, 0.1667, 0.2431], ["N", 0.8333, 0.5, 0.2431], ["N", 0.0, 0.8333, 0.2431], ["N", 1.0, 0.3333, 0.2431], ["H", 0.3333, 1.0, 0.2655], ["H", 0.1667, 0.1667, 0.2655], ["H", 0.3333, 0.5, 0.2655], ["H", 0.5, 0.8333, 0.2655], ["H", 0.6667, 0.6667, 0.2655], ["H", 0.6667, 0.1667, 0.2655], ["H", 0.8333, 0.5, 0.2655], ["H", 0.0, 0.8333, 0.2655], ["H", 1.0, 0.3333, 0.2655], ["Hf", 0.675, 0.6091, 0.6867], ["Y", 0.0759, 0.2867, 0.8641], ["Y", 0.2992, 0.609, 0.741], ["O", 0.4196, 0.2603, 0.8106], ["Hf", 0.9758, 0.6772, 0.9382], ["O", 0.0421, 0.087, 0.7119], ["Y", 0.6588, 0.7655, 0.7464], ["Hf", 0.7172, 0.271, 0.8662], ["Hf", 0.0861, 0.2197, 0.7437], ["O", 0.7123, 0.8928, 0.7884], ["O", 0.0223, 0.0068, 0.9599], ["O", 0.3688, 0.8046, 0.7192], ["O", 0.1694, 0.3515, 0.6591], ["O", 0.5133, 0.4944, 0.8383], ["O", 0.0202, 0.8385, 0.9088], ["N", 0.4471, 0.6565, 0.7769], ["Y", 0.9921, 0.3412, 0.6879], ["O", 0.872, 0.4751, 0.7665], ["O", 0.5057, 0.9676, 0.7666], ["O", 0.7003, 0.3518, 0.9585], ["O", 0.4883, 0.1523, 0.8567], ["O", 0.6895, 0.8175, 0.6599], ["O", 0.3523, 0.1756, 0.6605], ["N", 0.1733, 0.8265, 0.6616], ["Y", 0.4707, 0.4696, 0.7908], ["O", 0.3329, 0.9997, 0.9087], ["Hf", 0.4143, 0.664, 0.8787], ["O", 0.7137, 0.3473, 0.8223], ["Hf", 0.5166, 0.8298, 0.8011], ["O", 0.8444, 0.5807, 0.7133], ["O", 0.7031, 0.0839, 0.8465], ["O", 0.1998, 0.725, 0.766], ["O", 0.3333, 0.1562, 0.9594], ["Hf", 0.5391, 0.2186, 0.6834], ["Hf", 0.3591, 0.8434, 0.6776], ["O", 0.0428, 0.5915, 0.8174], ["Hf", 0.3277, 0.4194, 0.9273], ["O", 0.6321, 0.3985, 0.8775], ["Hf", 0.8331, 0.9681, 0.6858], ["O", 0.8144, 0.0018, 0.9097], ["O", 0.8202, 0.6791, 0.9597], ["Hf", 0.3847, 0.9395, 0.8698], ["N", 0.248, 0.7162, 0.8736], ["Hf", 0.2133, 0.1454, 0.8004], ["N", 0.3419, 0.6661, 0.6608], ["N", 0.5198, 0.8987, 0.8964], ["O", 0.2069, 0.1929, 0.8448], ["Hf", 0.6898, 0.4152, 0.7414], ["O", 0.3809, 0.6267, 0.9243], ["O", 0.2064, 0.9521, 0.8503], ["Hf", 0.4246, 0.3044, 0.8587], ["Hf", 0.872, 0.3584, 0.9313], ["Hf", 0.0145, 0.6426, 0.7444], ["N", 0.6351, 0.7119, 0.8878], ["Hf", 0.1802, 0.0021, 0.9347], ["O", 0.5013, 0.0235, 0.9574], ["Hf", 0.7072, 0.1298, 0.7455], ["O", 0.5747, 0.2336, 0.7602], ["O", 0.5086, 0.0224, 0.6597], ["N", 0.6183, 0.8515, 0.9594], ["N", 0.9163, 0.537, 0.9053], ["O", 0.8534, 0.1441, 0.6625], ["Hf", 0.3199, 0.9339, 0.747], ["O", 0.6713, 0.3319, 0.6545], ["Hf", 0.3487, 0.5036, 0.6786], ["Hf", 0.9994, 0.6556, 0.6797], ["O", 0.2906, 0.4502, 0.8796], ["Hf", 0.9996, 0.1559, 0.9354], ["O", 0.1042, 0.1007, 0.9027], ["Y", 0.1797, 0.8139, 0.8132], ["O", 0.5353, 0.7751, 0.8419], ["O", 0.4037, 0.9105, 0.8227], ["N", 0.6966, 0.2068, 0.9092], ["Y", 0.5216, 0.2327, 0.9295], ["O", 0.649, 0.5555, 0.7614], ["N", 0.8983, 0.9857, 0.8479], ["O", 0.0196, 0.2809, 0.8163], ["O", 0.7933, 0.7872, 0.7091], ["O", 0.9976, 0.5222, 0.9609], ["N", 0.8462, 0.1768, 0.9581], ["O", 0.4948, 0.4928, 0.9558], ["O", 0.7048, 0.2558, 0.7123], ["Y", 0.3571, 0.8157, 0.9347], ["O", 0.0075, 0.3081, 0.9088], ["Y", 0.717, 0.6062, 0.8604], ["O", 0.0746, 0.5621, 0.7134], ["Hf", 0.8663, 0.0773, 0.8083], ["O", 0.4985, 0.6173, 0.7109], ["N", 0.7745, 0.1785, 0.7875], ["Hf", 0.0415, 0.9457, 0.8695], ["O", 0.3735, 0.0505, 0.7099], ["O", 0.39, 0.3003, 0.904], ["N", 0.1698, 0.8278, 0.9565], ["O", 0.99, 0.4983, 0.6574], ["O", 0.2069, 0.4046, 0.7162], ["Hf", 0.0286, 0.5969, 0.8666], ["Hf", 0.6715, 0.0276, 0.9342], ["O", 0.5106, 0.5122, 0.6564], ["Y", 0.171, 0.0156, 0.6872], ["N", 0.1738, 0.32, 0.956], ["Hf", 0.9036, 0.3842, 0.8095], ["O", 0.8355, 0.6512, 0.6576], ["O", 0.2642, 0.3062, 0.7712], ["O", 0.5723, 0.4041, 0.7046], ["O", 0.95, 0.7289, 0.8535], ["N", 0.2429, 0.9958, 0.7813], ["N", 0.9291, 0.3864, 0.8565], ["O", 0.9301, 0.2493, 0.7342], ["Hf", 0.7064, 0.923, 0.8715], ["O", 0.7179, 0.9753, 0.7226], ["Y", 0.5413, 0.146, 0.8048], ["Y", 0.6514, 0.7015, 0.9364], ["O", 0.9921, 0.9779, 0.659], ["O", 0.104, 0.8248, 0.7206], ["O", 0.0146, 0.0836, 0.7794]]}, "structure_after_r2scan": {"lattice_angstrom": [[9.567, 5.524, 0.0], [-9.567, 5.524, 0.0], [0.0, 0.0, 45.376]], "sites_fractional": [["Ga", 0.9999, 0.4987, 0.6165], ["Ga", 0.1689, 0.8326, 0.619], ["Ga", 0.9984, 0.9955, 0.6187], ["Ga", 0.1652, 0.332, 0.6185], ["Ga", 0.3331, 0.6653, 0.6193], ["Ga", 0.337, 0.1689, 0.6195], ["Ga", 0.5019, 0.499, 0.6157], ["Ga", 0.6673, 0.8296, 0.6197], ["Ga", 0.5055, 0.0053, 0.6182], ["Ga", 0.6703, 0.3345, 0.6155], ["Ga", 0.8339, 0.6656, 0.6163], ["Ga", 0.8345, 0.1613, 0.621], ["N", 0.168, 0.6658, 0.6039], ["N", 0.3356, 0.0012, 0.6047], ["N", 0.1671, 0.1651, 0.6055], ["N", 0.3331, 0.4989, 0.604], ["N", 0.5023, 0.8343, 0.6054], ["N", 0.5001, 0.332, 0.6032], ["N", 0.6682, 0.6664, 0.6034], ["N", 0.8329, 0.9972, 0.6048], ["N", 0.6729, 0.166, 0.6042], ["N", 0.8359, 0.5014, 0.6026], ["N", 0.0024, 0.8321, 0.604], ["N", 0.9974, 0.3293, 0.6048], ["Ga", 0.1673, 0.6671, 0.5612], ["Ga", 0.3336, 0.0003, 0.5616], ["Ga", 0.167, 0.1665, 0.5619], ["Ga", 0.3327, 0.5001, 0.5611], ["Ga", 0.5005, 0.8335, 0.5619], ["Ga", 0.4992, 0.3326, 0.5606], ["Ga", 0.6671, 0.6674, 0.5607], ["Ga", 0.8331, 0.9999, 0.5618], ["Ga", 0.668, 0.1658, 0.5612], ["Ga", 0.8339, 0.5005, 0.5602], ["Ga", 0.0009, 0.8336, 0.5611], ["Ga", 0.999, 0.332, 0.5615], ["N", 0.0, 0.5, 0.547], ["N", 0.1667, 0.8333, 0.547], ["N", 0.0, 0.0, 0.547], ["N", 0.1667, 0.3333, 0.547], ["N", 0.3333, 0.6667, 0.547], ["N", 0.3333, 0.1667, 0.547], ["N", 0.5, 0.5, 0.547], ["N", 0.6667, 0.8333, 0.547], ["N", 0.5, 0.0, 0.547], ["N", 0.6667, 0.3333, 0.547], ["N", 0.8333, 0.6667, 0.547], ["N", 0.8333, 0.1667, 0.547], ["Ga", 0.0, 0.5, 0.5039], ["Ga", 0.1667, 0.8333, 0.5039], ["Ga", 0.0, 0.0, 0.5039], ["Ga", 0.1667, 0.3333, 0.5039], ["Ga", 0.3333, 0.6667, 0.5039], ["Ga", 0.3333, 0.1667, 0.5039], ["Ga", 0.5, 0.5, 0.5039], ["Ga", 0.6667, 0.8333, 0.5039], ["Ga", 0.5, 0.0, 0.5039], ["Ga", 0.6667, 0.3333, 0.5039], ["Ga", 0.8333, 0.6667, 0.5039], ["Ga", 0.8333, 0.1667, 0.5039], ["N", 0.1667, 0.6667, 0.4898], ["N", 0.3333, 1.0, 0.4898], ["N", 0.1667, 0.1667, 0.4898], ["N", 0.3333, 0.5, 0.4898], ["N", 0.5, 0.8333, 0.4898], ["N", 0.5, 0.3333, 0.4898], ["N", 0.6667, 0.6667, 0.4898], ["N", 0.8333, 1.0, 0.4898], ["N", 0.6667, 0.1667, 0.4898], ["N", 0.8333, 0.5, 0.4898], ["N", 0.0, 0.8333, 0.4898], ["N", 1.0, 0.3333, 0.4898], ["Ga", 0.1667, 0.6667, 0.4466], ["Ga", 0.3333, 1.0, 0.4466], ["Ga", 0.1667, 0.1667, 0.4466], ["Ga", 0.3333, 0.5, 0.4466], ["Ga", 0.5, 0.8333, 0.4466], ["Ga", 0.5, 0.3333, 0.4466], ["Ga", 0.6667, 0.6667, 0.4466], ["Ga", 0.8333, 1.0, 0.4466], ["Ga", 0.6667, 0.1667, 0.4466], ["Ga", 0.8333, 0.5, 0.4466], ["Ga", 0.0, 0.8333, 0.4466], ["Ga", 1.0, 0.3333, 0.4466], ["N", 0.0, 0.5, 0.4325], ["N", 0.1667, 0.8333, 0.4325], ["N", 0.0, 0.0, 0.4325], ["N", 0.1667, 0.3333, 0.4325], ["N", 0.3333, 0.6667, 0.4325], ["N", 0.3333, 0.1667, 0.4325], ["N", 0.5, 0.5, 0.4325], ["N", 0.6667, 0.8333, 0.4325], ["N", 0.5, 0.0, 0.4325], ["N", 0.6667, 0.3333, 0.4325], ["N", 0.8333, 0.6667, 0.4325], ["N", 0.8333, 0.1667, 0.4325], ["Ga", 0.0, 0.5, 0.3894], ["Ga", 0.1667, 0.8333, 0.3894], ["Ga", 0.0, 0.0, 0.3894], ["Ga", 0.1667, 0.3333, 0.3894], ["Ga", 0.3333, 0.6667, 0.3894], ["Ga", 0.3333, 0.1667, 0.3894], ["Ga", 0.5, 0.5, 0.3894], ["Ga", 0.6667, 0.8333, 0.3894], ["Ga", 0.5, 0.0, 0.3894], ["Ga", 0.6667, 0.3333, 0.3894], ["Ga", 0.8333, 0.6667, 0.3894], ["Ga", 0.8333, 0.1667, 0.3894], ["N", 0.1667, 0.6667, 0.3753], ["N", 0.3333, 1.0, 0.3753], ["N", 0.1667, 0.1667, 0.3753], ["N", 0.3333, 0.5, 0.3753], ["N", 0.5, 0.8333, 0.3753], ["N", 0.5, 0.3333, 0.3753], ["N", 0.6667, 0.6667, 0.3753], ["N", 0.8333, 1.0, 0.3753], ["N", 0.6667, 0.1667, 0.3753], ["N", 0.8333, 0.5, 0.3753], ["N", 0.0, 0.8333, 0.3753], ["N", 1.0, 0.3333, 0.3753], ["H", 0.3333, 1.0, 0.3528], ["H", 0.1667, 0.1667, 0.3528], ["H", 0.3333, 0.5, 0.3528], ["H", 0.5, 0.8333, 0.3528], ["H", 0.6667, 0.6667, 0.3528], ["H", 0.6667, 0.1667, 0.3528], ["H", 0.8333, 0.5, 0.3528], ["H", 0.0, 0.8333, 0.3528], ["H", 1.0, 0.3333, 0.3528], ["Ga", 0.9987, 0.501, 0.0009], ["Ga", 0.1673, 0.835, 0.9984], ["Ga", 0.0007, 0.9999, 0.001], ["Ga", 0.1641, 0.33, 0.9972], ["Ga", 0.3351, 0.6673, 0.0086], ["Ga", 0.3317, 0.167, 0.9999], ["Ga", 0.498, 0.4969, 0.9979], ["Ga", 0.6609, 0.8399, 0.9989], ["Ga", 0.4991, 0.0064, 0.9991], ["Ga", 0.6721, 0.3376, 0.9987], ["Ga", 0.8281, 0.6686, 0.0013], ["Ga", 0.8341, 0.1682, 0.9993], ["N", 0.1669, 0.6681, 0.0144], ["N", 0.3316, 0.0005, 0.0141], ["N", 0.1672, 0.1681, 0.0146], ["N", 0.3327, 0.4976, 0.0134], ["N", 0.4961, 0.8396, 0.0157], ["N", 0.5017, 0.3344, 0.0129], ["N", 0.6597, 0.6678, 0.0133], ["N", 0.8332, 0.0002, 0.0141], ["N", 0.667, 0.1687, 0.0139], ["N", 0.8333, 0.5041, 0.0148], ["N", 0.9997, 0.8323, 0.0142], ["N", 0.0018, 0.3358, 0.0139], ["Ga", 0.1647, 0.6672, 0.0579], ["Ga", 0.3333, 0.0, 0.0568], ["Ga", 0.1669, 0.1669, 0.057], ["Ga", 0.3331, 0.4967, 0.0574], ["Ga", 0.5017, 0.8366, 0.0583], ["Ga", 0.5007, 0.3333, 0.0563], ["Ga", 0.6653, 0.6668, 0.0565], ["Ga", 0.8336, 0.0004, 0.0568], ["Ga", 0.667, 0.1672, 0.0567], ["Ga", 0.8326, 0.5001, 0.0573], ["Ga", 0.0002, 0.8335, 0.057], ["Ga", 0.0004, 0.3331, 0.0566], ["N", 0.0, 0.5, 0.0713], ["N", 0.1667, 0.8333, 0.0713], ["N", 0.0, 0.0, 0.0713], ["N", 0.1667, 0.3333, 0.0713], ["N", 0.3333, 0.6667, 0.0713], ["N", 0.3333, 0.1667, 0.0713], ["N", 0.5, 0.5, 0.0713], ["N", 0.6667, 0.8333, 0.0713], ["N", 0.5, 0.0, 0.0713], ["N", 0.6667, 0.3333, 0.0713], ["N", 0.8333, 0.6667, 0.0713], ["N", 0.8333, 0.1667, 0.0713], ["Ga", 0.0, 0.5, 0.1145], ["Ga", 0.1667, 0.8333, 0.1145], ["Ga", 0.0, 0.0, 0.1145], ["Ga", 0.1667, 0.3333, 0.1145], ["Ga", 0.3333, 0.6667, 0.1145], ["Ga", 0.3333, 0.1667, 0.1145], ["Ga", 0.5, 0.5, 0.1145], ["Ga", 0.6667, 0.8333, 0.1145], ["Ga", 0.5, 0.0, 0.1145], ["Ga", 0.6667, 0.3333, 0.1145], ["Ga", 0.8333, 0.6667, 0.1145], ["Ga", 0.8333, 0.1667, 0.1145], ["N", 0.1667, 0.6667, 0.1286], ["N", 0.3333, 1.0, 0.1286], ["N", 0.1667, 0.1667, 0.1286], ["N", 0.3333, 0.5, 0.1286], ["N", 0.5, 0.8333, 0.1286], ["N", 0.5, 0.3333, 0.1286], ["N", 0.6667, 0.6667, 0.1286], ["N", 0.8333, 1.0, 0.1286], ["N", 0.6667, 0.1667, 0.1286], ["N", 0.8333, 0.5, 0.1286], ["N", 0.0, 0.8333, 0.1286], ["N", 1.0, 0.3333, 0.1286], ["Ga", 0.1667, 0.6667, 0.1717], ["Ga", 0.3333, 1.0, 0.1717], ["Ga", 0.1667, 0.1667, 0.1717], ["Ga", 0.3333, 0.5, 0.1717], ["Ga", 0.5, 0.8333, 0.1717], ["Ga", 0.5, 0.3333, 0.1717], ["Ga", 0.6667, 0.6667, 0.1717], ["Ga", 0.8333, 1.0, 0.1717], ["Ga", 0.6667, 0.1667, 0.1717], ["Ga", 0.8333, 0.5, 0.1717], ["Ga", 0.0, 0.8333, 0.1717], ["Ga", 1.0, 0.3333, 0.1717], ["N", 0.0, 0.5, 0.1858], ["N", 0.1667, 0.8333, 0.1858], ["N", 0.0, 0.0, 0.1858], ["N", 0.1667, 0.3333, 0.1858], ["N", 0.3333, 0.6667, 0.1858], ["N", 0.3333, 0.1667, 0.1858], ["N", 0.5, 0.5, 0.1858], ["N", 0.6667, 0.8333, 0.1858], ["N", 0.5, 0.0, 0.1858], ["N", 0.6667, 0.3333, 0.1858], ["N", 0.8333, 0.6667, 0.1858], ["N", 0.8333, 0.1667, 0.1858], ["Ga", 0.0, 0.5, 0.2289], ["Ga", 0.1667, 0.8333, 0.2289], ["Ga", 0.0, 0.0, 0.2289], ["Ga", 0.1667, 0.3333, 0.2289], ["Ga", 0.3333, 0.6667, 0.2289], ["Ga", 0.3333, 0.1667, 0.2289], ["Ga", 0.5, 0.5, 0.2289], ["Ga", 0.6667, 0.8333, 0.2289], ["Ga", 0.5, 0.0, 0.2289], ["Ga", 0.6667, 0.3333, 0.2289], ["Ga", 0.8333, 0.6667, 0.2289], ["Ga", 0.8333, 0.1667, 0.2289], ["N", 0.1667, 0.6667, 0.2431], ["N", 0.3333, 1.0, 0.2431], ["N", 0.1667, 0.1667, 0.2431], ["N", 0.3333, 0.5, 0.2431], ["N", 0.5, 0.8333, 0.2431], ["N", 0.5, 0.3333, 0.2431], ["N", 0.6667, 0.6667, 0.2431], ["N", 0.8333, 1.0, 0.2431], ["N", 0.6667, 0.1667, 0.2431], ["N", 0.8333, 0.5, 0.2431], ["N", 0.0, 0.8333, 0.2431], ["N", 1.0, 0.3333, 0.2431], ["H", 0.3333, 1.0, 0.2655], ["H", 0.1667, 0.1667, 0.2655], ["H", 0.3333, 0.5, 0.2655], ["H", 0.5, 0.8333, 0.2655], ["H", 0.6667, 0.6667, 0.2655], ["H", 0.6667, 0.1667, 0.2655], ["H", 0.8333, 0.5, 0.2655], ["H", 0.0, 0.8333, 0.2655], ["H", 1.0, 0.3333, 0.2655], ["Hf", 0.6702, 0.609, 0.6873], ["Y", 0.0686, 0.28, 0.8644], ["Y", 0.2836, 0.6032, 0.7422], ["O", 0.4113, 0.2574, 0.8105], ["Hf", 0.9704, 0.6771, 0.9383], ["O", 0.0344, 0.0862, 0.7119], ["Y", 0.6466, 0.7667, 0.7462], ["Hf", 0.7104, 0.2592, 0.8661], ["Hf", 0.0784, 0.2172, 0.7443], ["O", 0.7034, 0.8933, 0.7882], ["O", 0.0215, 0.0074, 0.9603], ["O", 0.3605, 0.7991, 0.72], ["O", 0.1662, 0.3531, 0.6591], ["O", 0.512, 0.4883, 0.8398], ["O", 0.0149, 0.836, 0.9091], ["N", 0.4359, 0.6558, 0.7775], ["Y", 0.9875, 0.3417, 0.6885], ["O", 0.8629, 0.4805, 0.7673], ["O", 0.4988, 0.968, 0.7672], ["O", 0.6959, 0.3484, 0.9586], ["O", 0.4831, 0.1462, 0.8558], ["O", 0.6876, 0.8176, 0.66], ["O", 0.349, 0.175, 0.6606], ["N", 0.1696, 0.8265, 0.6616], ["Y", 0.4621, 0.4704, 0.7923], ["O", 0.3304, 0.9987, 0.9086], ["Hf", 0.4069, 0.6577, 0.8788], ["O", 0.7074, 0.3485, 0.8236], ["Hf", 0.5079, 0.8279, 0.8019], ["O", 0.8339, 0.5804, 0.7133], ["O", 0.6994, 0.0768, 0.845], ["O", 0.1879, 0.7257, 0.7662], ["O", 0.3321, 0.154, 0.9594], ["Hf", 0.5361, 0.2193, 0.684], ["Hf", 0.3555, 0.846, 0.6786], ["O", 0.043, 0.5888, 0.8184], ["Hf", 0.3217, 0.4156, 0.9274], ["O", 0.6189, 0.3828, 0.8803], ["Hf", 0.8295, 0.9684, 0.6863], ["O", 0.8092, 0.9987, 0.9096], ["O", 0.814, 0.6756, 0.9601], ["Hf", 0.3793, 0.936, 0.8698], ["N", 0.2434, 0.7125, 0.8758], ["Hf", 0.2048, 0.1444, 0.8005], ["N", 0.3384, 0.669, 0.6613], ["N", 0.5165, 0.8964, 0.8962], ["O", 0.202, 0.193, 0.8447], ["Hf", 0.6811, 0.4169, 0.7419], ["O", 0.3825, 0.625, 0.9245], ["O", 0.2022, 0.9531, 0.8508], ["Hf", 0.4175, 0.2962, 0.8587], ["Hf", 0.8675, 0.3558, 0.9311], ["Hf", 0.0044, 0.6451, 0.7443], ["N", 0.6353, 0.7071, 0.8874], ["Hf", 0.1791, 0.0038, 0.9343], ["O", 0.4962, 0.0165, 0.9576], ["Hf", 0.703, 0.1331, 0.7458], ["O", 0.5672, 0.2321, 0.7595], ["O", 0.506, 0.0211, 0.6599], ["N", 0.6165, 0.8474, 0.9598], ["N", 0.9084, 0.5368, 0.9052], ["O", 0.8503, 0.1441, 0.6626], ["Hf", 0.3165, 0.9331, 0.7477], ["O", 0.6667, 0.3317, 0.6548], ["Hf", 0.3441, 0.505, 0.6792], ["Hf", 0.9947, 0.6568, 0.68], ["O", 0.2816, 0.4469, 0.8799], ["Hf", 0.9934, 0.1517, 0.9354], ["O", 0.0963, 0.0963, 0.9025], ["Y", 0.1667, 0.8123, 0.8136], ["O", 0.5243, 0.768, 0.8421], ["O", 0.3914, 0.9047, 0.8227], ["N", 0.6926, 0.2031, 0.9094], ["Y", 0.5201, 0.2354, 0.9282], ["O", 0.636, 0.5537, 0.7615], ["N", 0.894, 0.983, 0.8479], ["O", 0.0123, 0.279, 0.8162], ["O", 0.7858, 0.7875, 0.7098], ["O", 0.9928, 0.5212, 0.9608], ["N", 0.8414, 0.1739, 0.958], ["O", 0.4885, 0.4861, 0.9561], ["O", 0.7031, 0.2595, 0.7123], ["Y", 0.3491, 0.8109, 0.9339], ["O", 0.0035, 0.306, 0.9092], ["Y", 0.7159, 0.591, 0.8628], ["O", 0.0632, 0.5596, 0.7142], ["Hf", 0.8553, 0.076, 0.8092], ["O", 0.4926, 0.6164, 0.711], ["N", 0.767, 0.1815, 0.7877], ["Hf", 0.0338, 0.94, 0.8697], ["O", 0.3694, 0.0447, 0.7095], ["O", 0.3759, 0.2917, 0.9039], ["N", 0.1661, 0.8276, 0.9564], ["O", 0.9876, 0.4998, 0.6576], ["O", 0.1994, 0.4037, 0.7161], ["Hf", 0.026, 0.5918, 0.8672], ["Hf", 0.665, 0.0223, 0.9342], ["O", 0.5048, 0.512, 0.6568], ["Y", 0.1665, 0.016, 0.6875], ["N", 0.169, 0.3162, 0.9562], ["Hf", 0.8972, 0.384, 0.81], ["O", 0.8311, 0.6515, 0.6577], ["O", 0.2561, 0.3071, 0.7716], ["O", 0.5633, 0.4016, 0.7048], ["O", 0.9487, 0.7249, 0.8533], ["N", 0.2322, 0.9938, 0.7808], ["N", 0.9213, 0.3809, 0.8568], ["O", 0.9262, 0.2524, 0.7352], ["Hf", 0.7019, 0.9131, 0.8717], ["O", 0.7128, 0.978, 0.7225], ["Y", 0.5346, 0.1457, 0.8046], ["Y", 0.6442, 0.6958, 0.9362], ["O", 0.9891, 0.9774, 0.6591], ["O", 0.0923, 0.8219, 0.7191], ["O", 0.0061, 0.0829, 0.7796]]}, "definitions": "The barrier for holes is the channel's valence edge less the insulator's, and that for electrons is the insulator's conduction edge less the channel's. By our own rule, the glass's valence edge passes over one filled level for every 20 anions, which in oxides usually puts it 0.2 to 0.7 eV under the highest, and with nitrogen can put it further. Its conduction edge passes over up to as many empty levels that are spread over fewer than ten atoms.", "run_times": ["r²SCAN and HSE06 on the channel's crystal (4 atoms): 11 s on 16 vCPUs (Intel Xeon).", "melt, quench and vibrations of the glass with PET-MAD, 6 runs (99 atoms): 637 to 1,018 s each on 4 vCPUs (Intel Xeon).", "r²SCAN relaxation of the glass in the DFT code, 6 runs (99 atoms): 242 to 584 s each on 16 vCPUs (Intel Xeon).", "levels of the glass in the DFT code, once with HSE06 and twice with dielectric-dependent PBE0, 6 runs (99 atoms): 622 to 1,097 s each on 16 vCPUs (Intel Xeon).", "melt and quench of the insulator on the channel with PET-MAD, 10 runs (283 atoms): 491 to 1,580 s each on 16 vCPUs (AMD EPYC, Intel Xeon).", "r²SCAN relaxation of the stack in the DFT code, 10 runs (373 atoms): 401 to 989 s each on 16 vCPUs (Intel Xeon)."]}